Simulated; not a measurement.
{"step": "AlH(CH3)* → AlH* + CH3*", "face": "RuAl(100)", "about": "Part of a network of reactions for the thermal atomic layer deposition of RuAl on itself. The slab was cut from the crystal at rev-vdW-DF2's lattice (a = 2.993 Å), and is 8.8 Å thick, with its lowest 57% of atoms held and Al outermost. In rev-vdW-DF2 it had the lowest surface energy of 8 endings of 5 low-index faces that aren't polar, each in its smallest cell, at chemical potentials midway between those of the film's equilibria with its two neighbouring solids. In rev-vdW-DF2's tests of this slab with Cl, CO and an adatom, a finer k-mesh than the energies' moved an energy of adsorption by up to 0.02 eV (0.9%), a wider cell (where the site was the same) by 0.02 eV (0.9%), and more held layers by 0.02 eV (1.2%), where the percentages are of those energies' mean size.", "method": "Plane-wave PAW DFT in our DFT code. rev-vdW-DF2 made the structures and vibrations, from starts that learned potentials proposed, and r²SCAN+rVV10, optB88-vdW and RPBE are single points on those structures. optB88-vdW is close kin to rev-vdW-DF2, so their agreement shows little, and RPBE has no dispersion, so it binds large fragments too weakly. A star marks what is adsorbed. Each fragment is alone in its cell on a clean face, where a film that grows is crowded and rough. Energies are electronic, with no zero-point energy unless they say so. The slab is Al48Ru36, with its lowest 48 atoms held, in a cell of 1.07 nm² by 25 Å, with a dipole correction. Its k-mesh is 2×2 shifted for structures and 3×3 for energies, which are extrapolated from a Gaussian smearing of 0.2 eV. Each energy had a search for lower electronic states. rev-vdW-DF2's also tested for a magnet, and the other methods have spin only where it found one. Wavenumbers are with the slab held still, so by the reduced mass the stretch of a bond to one of its atoms is too low, by up to about half where that atom is much the lighter. Reactants and products are each at their lowest found, and apart, from runs that aren't among those timed here. Atoms count as bonded within 1.22 times the sum of their covalent radii plus 0.1 Å, and hollows of different stacking aren't told apart.", "search": "The learned potential PET-MAD began 18 scans and 40 guesses with the bonds half made, and refined the lowest, which it also tried at 24 other places. Another learned potential climbed from 32 copies of the lowest tops. DFT tried 2 of the lowest paths, and a lower one may exist. Moves between sites and conformers are taken to be faster than the step. One calculator jumped between all these structures, which is the likely cause of any warning on its trajectory's energy.", "known_errors": ["Against 15 barriers of small molecules on Ru, Rh, Ir and NiAl, derived from measurements (three are those of functionals that match molecular beams, one of them RPBE), the mean absolute error was 0.41 eV (46% of the mean size) in rev-vdW-DF2, 0.50 (55%) in r²SCAN+rVV10, 0.35 (39%) in optB88-vdW and 0.16 (18%) in RPBE. On average rev-vdW-DF2 put the 7 from the gas 0.56 eV (77%) too low, the 5 splittings on the surface 0.29 eV (31%) too low and the 3 recombinations 0.28 eV (22%) too high. In rev-vdW-DF2, 29 differences between them of over 0.2 eV (0.87 on average) were 58% off, and 86% had the right sign. So rev-vdW-DF2 missed our pass mark (0.2 eV and 25%, with differences under 50% off and 85% right in sign). RPBE met it. Trends between faces are barely tested. No measured case had a halogen, a precursor or a large ligand, or was on Mo or a silicide.", "In all 26 whole reactions that were checked against tabulated enthalpies (of metal halides, carbonyls and RuO₄), all four methods put the way from the gaseous precursor to the film too far uphill, by a mean 1.6 to 1.9 eV a molecule (47% to 57% of the mean size). Their spread doesn't show this error, and how it's shared among the steps is unknown.", "A random 162 steps were searched again on PET-MAD alone, about three times as hard and from another seed. In rev-vdW-DF2 its top was over 0.1 eV lower (about 14% of a typical barrier) in 24, and that much higher in 11. Only 10 of the lower ones were converged saddles that lead to the products, and those were at most 0.5 eV lower.", "As a test of the program alone, VASP made r²SCAN+rVV10 single points on the same structures for 1099 steps of smaller fragments without spin. Its barriers differed from our DFT code's by a mean 0.004 eV (0.6% of their mean size), and by at most 0.03."], "outcome": "The top is a saddle that was converged on DFT's forces, with a negative curvature along its mode. DFT relaxations from its two sides gave the structures before and after it. Those could stop at 0.05 eV/Å, so either may be a shelf and no true minimum.", "top_above_the_reactants_eV": {"rev-vdW-DF2": 0.44, "r²SCAN+rVV10": 0.77, "optB88-vdW": 0.38, "RPBE": 0.57, "range": "0.39 eV, 72% of their mean size (0.39 eV without RPBE)"}, "reaction_energy_eV": {"rev-vdW-DF2": 0.14, "r²SCAN+rVV10": 0.44, "optB88-vdW": 0.1, "RPBE": 0.11, "range": "0.34 eV, 172% of their mean size (0.34 eV without RPBE)", "signs": "agree"}, "rates": {"about": "By transition-state theory, at kT/h over the highest in free energy of the top and the two sides, with no tunnelling, diffusion or count of equivalent paths. Where two fragments meet, a constant is per site, and is to be multiplied by both coverages. The adsorbate's atoms vibrate harmonically on a rigid slab, with imaginary modes and those under 50 cm⁻¹ raised to that, which understates the entropy of what is loosely bound.", "°C": [200, 300, 400], "forward": {"rev-vdW-DF2_zero_point_change_to_the_top_eV": -0.04, "rev-vdW-DF2_prefactor_over_the_top_at_300_°C_per_s": "3.0e+12", "log10_rate_constant_per_s": {"rev-vdW-DF2": [8.2, 9.0, 9.5], "r²SCAN+rVV10": [4.7, 6.1, 7.1], "optB88-vdW": [8.8, 9.5, 10.0], "RPBE": [6.8, 7.9, 8.6], "range": [4.1, 3.4, 2.9], "range_without_RPBE": [4.1, 3.4, 2.9]}}, "backward": {"rev-vdW-DF2_zero_point_change_to_the_top_eV": -0.01, "rev-vdW-DF2_prefactor_over_the_top_at_300_°C_per_s": "1.5e+12", "log10_rate_constant_per_s": {"rev-vdW-DF2": [9.0, 9.5, 9.9], "r²SCAN+rVV10": [8.8, 9.4, 9.8], "optB88-vdW": [9.3, 9.8, 10.1], "RPBE": [7.3, 8.2, 8.8], "range": [2.0, 1.6, 1.3], "range_without_RPBE": [0.5, 0.4, 0.3]}}}, "in_rev-vdW-DF2": {"apart": {"AlH(CH3)*": "Al to 4 Al and 1 Ru; H to 1 Al", "AlH*": "Al to 4 Al; H to 1 Al", "CH3*": "C to 1 Al"}, "along_the_path": {"before": {"eV_against_the_top_on_the_structures_mesh": -0.31, "parting_Al1–C2_Å": 2.15, "bonded": "Al to 4 Al and 1 Ru; C to 1 Al; H to 1 Al"}, "top": {"eV_against_the_top_on_the_structures_mesh": 0.0, "parting_Al1–C2_Å": 3.41, "bonded": "Al to 2 Al; C to 1 Al; H to 1 Al"}, "after": {"eV_against_the_top_on_the_structures_mesh": -0.26, "parting_Al1–C2_Å": 4.7, "bonded": "Al to 4 Al; C to 1 Al; H to 1 Al"}}, "at_the_top": {"bonds_to_the_slab_Å": {"Al1–Al(s)": [2.6, 2.79], "C2–Al(s)": [2.02], "H6–Al(s)": [1.77]}, "own_bonds_Å": {"C2–H3": 1.1, "C2–H4": 1.11, "C2–H5": 1.1, "Al1–H6": 1.72}, "bader_charge_e": -1.25, "bader_charges_e": {"Al1": 0.43, "C2": -0.68, "H3": -0.03, "H4": -0.07, "H5": -0.03, "H6": -0.87}, "work_function_eV": {"clean": 3.36, "with_it": 3.82}, "largest_move_of_a_slab_atom_Å": 0.32, "wavenumbers_cm-1": "45i 87 113 133 176 189 451 519 570 606 1107 1169 1378 1386 1402 2837 2927 2968", "structure_Å": "Al1 0.00 0.00 2.23; C2 0.15 3.41 2.33; H3 -0.86 3.49 2.75; H4 0.62 2.52 2.81; H5 0.73 4.27 2.70; H6 -1.47 0.81 1.86; Al(s) -1.57 0.88 0.09; Al(s) 1.06 -0.86 0.02; Al(s) 0.15 3.33 0.32"}}, "run_times": ["a search for a fragment's poses with the learned potential PET-MAD (90 atoms): 151 s on 16 vCPUs (AMD EPYC).", "a search for a step's saddles with the learned potential PET-MAD (90 atoms): 791 s on 16 vCPUs (AMD EPYC).", "rev-vdW-DF2 search for a saddle and its ends in our DFT code, with the learned potential PET-MAD choosing the steps (90 atoms): 603 s on 16 vCPUs (AMD EPYC).", "rev-vdW-DF2 relaxation of a slab in our DFT code (84 atoms): 28 s on 16 vCPUs (AMD EPYC).", "rev-vdW-DF2 single point on a slab in our DFT code, with a search for lower electronic states, 3 runs (84 to 90 atoms): 19 to 283 s each on 16 vCPUs (AMD EPYC).", "r²SCAN+rVV10 single point on a slab in our DFT code, with a search for lower electronic states, 2 runs (84 to 90 atoms): 89 to 215 s each on 16 vCPUs (AMD EPYC).", "optB88-vdW single point on a slab in our DFT code, with a search for lower electronic states, 2 runs (84 to 90 atoms): 42 to 81 s each on 16 vCPUs (AMD EPYC).", "RPBE single point on a slab in our DFT code, with a search for lower electronic states, 2 runs (84 to 90 atoms): 21 to 42 s each on 16 vCPUs (AMD EPYC).", "searches for saddles and their ends with a learned potential, and not DFT (90 atoms): 18 s on one shared H100.", "rev-vdW-DF2 force constants of an adsorbate by finite differences in our DFT code (90 atoms): 585 s on 16 vCPUs (AMD EPYC)."]}